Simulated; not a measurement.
{"series": "Loss of Br from CrBrₙ as a radical, in the gas", "what_changes": "the number of ligands, n", "about": "These values are gathered from the members' own records, and the series may have further members that aren't given here. A pair of members is compared in the methods that have both. The methods disagree on it if two put it in opposite orders, each by more than any stated margin, and it's otherwise too close to tell if one is within that margin. Signs are counted likewise. A percentage is null where the mean size is within the margin. Agreement between methods doesn't show that they're right.", "quantities": [{"quantity": "the reaction's enthalpy at 298 K, in kJ/mol", "methods_and_checks": ["Single points, in Gaussian bases, on PBE0-D3(BJ) structures, with shared vibrational and spin–orbit terms. CCSD(T) is in a triple-zeta basis, with MP2's correction to quadruple zeta. A member may never have been made. The check that follows covers only the members that are marked as within it. On 30 measured transition metals' bond enthalpies (nearly all to F, Cl or methyl, and none of them to Zr or Hf), ωB97M-V is off by a mean of 18 kJ/mol (4.8%), and passes the marks that were set beforehand."], "members": [{"member": "CrBr4", "note": "It's within the check. ωB97M-V's reaction energy is 31 kJ/mol below CCSD(T)'s 202 (both electronic), so the main value is unsure. The DFT code warned of CrBr3 in CCSD(T) (reference not lowest), so that method's value is less sure.", "ωB97M-V": 153.4, "PBE0-D3(BJ)": 178.1, "r²SCAN-D4": 233.9, "ωB97M(2)": 233.2, "CCSD(T)": 184.3}, {"member": "CrBr3", "note": "It's within the check. ωB97M-V's reaction energy is 28 kJ/mol below CCSD(T)'s 244 (both electronic), so the main value is unsure. The DFT code warned of CrBr3 in CCSD(T) (reference not lowest), so that method's value is less sure.", "ωB97M-V": 198.4, "PBE0-D3(BJ)": 224.5, "r²SCAN-D4": 257.7, "ωB97M(2)": 234.5, "CCSD(T)": 226.4}, {"member": "CrBr2", "note": "It's within the check. The DFT code warned of CrBr in CCSD(T) (reference not lowest), so that method's value is less sure.", "ωB97M-V": 296.3, "PBE0-D3(BJ)": 301.8, "r²SCAN-D4": 311.6, "ωB97M(2)": 319.8, "CCSD(T)": 318.3}, {"member": "CrBr", "note": "It's within the check. The DFT code warned of CrBr in CCSD(T) (reference not lowest), so that method's value is less sure.", "ωB97M-V": 317.8, "PBE0-D3(BJ)": 312.5, "r²SCAN-D4": 318.7, "ωB97M(2)": 328.6, "CCSD(T)": 324.5}], "agreement": {"margin": 4.0, "all methods": {"on_each_member's_sign": {"agree": 4, "disagree": 0}, "on_each_pair's_order": {"agree": 5, "disagree": 0, "too_close_to_tell": 1}}, "PBE0-D3(BJ) against ωB97M-V": {"on_each_member's_sign": {"agree": 4, "disagree": 0}, "on_each_pair's_order": {"agree": 6, "disagree": 0}, "mean_difference": 12.7, "mean_absolute_difference_as_percent_of_the_mean_size": 6.4, "mean_absolute_difference_in_changes_between_members_as_percent_of_their_mean_size": 19.2}, "r²SCAN-D4 against ωB97M-V": {"on_each_member's_sign": {"agree": 4, "disagree": 0}, "on_each_pair's_order": {"agree": 6, "disagree": 0}, "mean_difference": 39.0, "mean_absolute_difference_as_percent_of_the_mean_size": 16.2, "mean_absolute_difference_in_changes_between_members_as_percent_of_their_mean_size": 47.8}, "ωB97M(2) against ωB97M-V": {"on_each_member's_sign": {"agree": 4, "disagree": 0}, "on_each_pair's_order": {"agree": 5, "disagree": 0, "too_close_to_tell": 1}, "mean_difference": 37.5, "mean_absolute_difference_as_percent_of_the_mean_size": 15.6, "mean_absolute_difference_in_changes_between_members_as_percent_of_their_mean_size": 37.2}, "CCSD(T) against ωB97M-V": {"on_each_member's_sign": {"agree": 4, "disagree": 0}, "on_each_pair's_order": {"agree": 6, "disagree": 0}, "mean_difference": 21.9, "mean_absolute_difference_as_percent_of_the_mean_size": 9.1, "mean_absolute_difference_in_changes_between_members_as_percent_of_their_mean_size": 13.3}}}, {"quantity": "the length of the bond that breaks, in Å", "methods_and_checks": ["Relaxed in PBE0-D3(BJ), in the DFT code. On 33 measured gas-phase bond lengths, PBE0-D3(BJ) is off by a mean of 0.009 Å (0.5%), and passes the marks that were set beforehand."], "members": [{"member": "CrBr4", "PBE0-D3(BJ)": 2.248}, {"member": "CrBr3", "PBE0-D3(BJ)": 2.269}, {"member": "CrBr2", "PBE0-D3(BJ)": 2.314}, {"member": "CrBr", "PBE0-D3(BJ)": 2.339}]}]}